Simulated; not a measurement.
{"formula": "KLaPuBr6", "space_group": "P-31c", "property": "orbital make-up of the electronic states", "method": {"name": "r²SCAN+U (U = 1 eV on Pu), with Löwdin's projections of the states", "program": "dft", "known_error": "We haven't tested it with a U on an f shell, and without a U another choice of orbitals often changes a share by 10 to 60% of itself, and typically moves a centre by 0.1 eV, or by 0.3 for an early metal's d and 0.7 for a metal's p."}, "notes": ["The DFT code projects the states on free atoms' orbitals, made orthogonal by Löwdin's method, and our own script averages over energy, so counts and shares are approximate.", "A shell's centre is the mean energy of the middle 80% of its filled states, over all its element's atoms, and its marks are the means around their 10% and 90% points. Its count includes its share of the bonds, so a formally empty shell has one too.", "Energies are from the valence-band top, and states are counted down to −12 eV, or −17 for K 3p, La 5d, Pu 6d and Br 4p. A shell may have gaps between its marks, so its centre is a mean and needn't be a level. Weight in a distant band can pull a mark far out, and the centre too.", "The U lowers the filled states of the shell that it acts on and raises the empty ones, so these figures depend on its size.", "In reality the 5f states of Pu are much changed by spin–orbit coupling and by correlation, which are left out, so their figures are only a rough guide.", "The shares of the highest filled and the lowest empty state are means over any states that are degenerate with them. Those within 0.3 eV can differ, since a flatter band nearby can outweigh that state.", "The rest of the states lies in shells that aren't named, such as most elements' outer s, or in no orbital, as between the atoms. Most metals' empty p shells aren't projected on, so their neighbours' counts and shares take in part of that weight.", "The d shells of La and Pu are wide enough to take in part of the neighbours' states, so their weight in the filled states can be too high.", "The f shell of La is empty in the free atom, so its count is mixed in from other states, and its weight in the filled states depends much on the projection.", "r²SCAN puts the empty f levels of La too low, so their share of the lowest empty states can be too high.", "These states are calculated without spin–orbit coupling, which would split Br 4p.", "The remaining notes are on the crystal's structure and ground state.", "The ground state's two gaps alone don't show whether spin–orbit coupling has inverted the bands.", "With spin–orbit coupling a gap in r²SCAN+U is usually too narrow, unless the bands are inverted, so it needn't be nearer the real one than the gap without.", "r²SCAN+U can choose the wrong magnetic order, or give one to a crystal that really has none."], "caution": "The crystal's structure or ground state is in some doubt; see the notes after the results.", "values": {"filled_shells": {"K 3p": {"electrons_per_atom": 6.0, "centre_eV": -15.61, "lower_mark_eV": -15.7, "upper_mark_eV": -15.6}, "La 5d": {"electrons_per_atom": 1.5, "centre_eV": null, "lower_mark_eV": null, "upper_mark_eV": -3.9}, "La 4f": {"electrons_per_atom": 0.2, "centre_eV": -4.01, "lower_mark_eV": -4.9, "upper_mark_eV": -0.3}, "Pu 6d": {"electrons_per_atom": 1.2, "centre_eV": null, "lower_mark_eV": null, "upper_mark_eV": -4.5}, "Pu 5f": {"electrons_per_atom": 5.9, "centre_eV": -0.34, "lower_mark_eV": -0.9, "upper_mark_eV": 0.0}, "Br 4p": {"electrons_per_atom": 5.4, "centre_eV": -4.8, "lower_mark_eV": -5.6, "upper_mark_eV": -4.2}}, "shares_within_0.3_eV_of_the_valence_band_top_percent": {"Pu 5f": 96, "La 5d": 1, "Br 4p": 1, "La 4f": 1, "the rest": 1}, "shares_within_0.3_eV_of_the_conduction_band_bottom_percent": {"La 4f": 95, "Pu 6d": 1, "Br 4p": 1, "La 5d": 1, "the rest": 1}, "shares_of_the_highest_filled_state_percent": {"Pu 5f": 95, "Br 4p": 2, "La 4f": 1, "La 5d": 1, "the rest": 1}, "shares_of_the_lowest_empty_state_percent": {"La 4f": 95, "Pu 6d": 3, "Br 4p": 1, "the rest": 1}, "other_spins_edge_below_the_valence_band_top_eV": 4.01, "other_spins_edge_above_the_conduction_band_bottom_eV": 0.07, "top_and_bottom_have_opposite_spins": false}, "structure": {"cell": {"a": 7.745, "c": 13.854}, "sites": [["K", "2b", 0, 0, 0], ["La", "2c", "1/3", "2/3", 0.25], ["Pu", "2d", "2/3", "1/3", 0.25], ["Br", "12i", 0.0055, 0.3628, 0.13]], "relaxed_in": "r²SCAN+U (U = 1 eV on Pu)", "starting_structure": "a calculated one from the Alexandria database"}, "ground_state": {"method": "r²SCAN+U", "program": "dft", "energy_above_hull_meV_per_atom": 25, "magnetic_order": "ferromagnetic", "kind_of_order_is_decided_in_this_method": false}, "notes_on_the_results": {"notes": ["Part of La 5d lies far down, among the s bands, which pull its lower mark down to −12.3 eV, and can pull its centre too, which comes out at −5.49 eV, so neither is given as a value.", "Part of Pu 6d lies far down, among the s bands, which pull its lower mark down to −16.8 eV, and can pull its centre too, which comes out at −6.35 eV, so neither is given as a value.", "The highest energy at which K 3p holds most of the states is −15.58 eV, and the next band begins 9.65 eV above that.", "The remaining notes are on the crystal's structure and ground state.", "The ground state's moments on plutonium are the spins alone, without the orbital moments that spin–orbit coupling brings. The real moments on plutonium, and their order, may be quite different, or they may vanish.", "The magnetic order is undecided, since the lowest states are too close to rank with confidence. The spins lie 7.7 Å or more apart and hardly couple, so they would be paramagnetic at all but the lowest temperatures.", "The electrons with a U may settle in several states, and this is the lowest that a search found in this cell."]}, "run_times": {"this_property": ["r²SCAN+U single point with density of states (18 atoms, 75 k-points, 324-point k-mesh for the density of states, spin-polarised): 2.8 min on 16 vCPUs (Intel Xeon)."]}}